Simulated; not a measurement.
{"formula": "Ti2MnNiIr2Ga2", "space_group": "P-4m2", "property": "magnetocrystalline anisotropy and orbital moments", "method": {"name": "r²SCAN with spin–orbit coupling, in the projected form, by second variation, summed by tetrahedra", "program": "dft", "known_error": "On 20 ferromagnetic metals in our tests, given their measured structures and orders, it had the measured easy direction for 16 and the anisotropy constant within a factor of two for 10, but another order can reverse its sign. r²SCAN has no unique form for spins that can tilt. On 60 random magnets with small cells, in the DFT code but with smearing, older PAW data and coarser k-meshes, the spin–orbit part in its multicollinear form, which we trust less, differed from the projected form's by a median of 21%, and had the other sign for 6. In the projected form, second variation came within 10% of self-consistent runs for 56 of the 58 of those that had both."}, "notes": ["In the calculated order, spins are parallel out to 4.01 Å, and opposed in all of the Mn–Ni pairs at 4.48 Å and in none of the Mn–Mn pairs at 5.67 Å. The real crystal's pattern can be another.", "The anisotropy field is 2K/M, the magnetic hardness is √(K/μ₀M²), and the bound on the energy product is for a coercivity as large as that field.", "With so heavy an element, second variation can be a third off a self-consistent result.", "The anisotropy is for 0 K, and includes the dipolar energy. We haven't tested the orbital moments against measurements.", "An element's sites are numbered as they come in the structure.", "The remaining notes are on the crystal's structure and ground state.", "r²SCAN can give a metal moments that are too large, or that the real one lacks, and can choose the wrong order."], "caution": "The crystal's structure or ground state is in some doubt; see the notes after the results.", "values": {"anisotropy_constant_MJ_per_m3": 0.79, "anisotropy_energy_meV_per_magnetic_atom": 0.28, "easy_axis": "c", "direction_is_clear_of_the_k_point_error": true, "anisotropy_field_T": 7.4, "magnetic_hardness_parameter": 3.71, "bound_on_the_energy_product_kJ_per_m3": 14, "spin_magnetisation_T": 0.27, "orbital_moments_μB": {"spins along c": {"Ti": -0.008, "Mn": 0.056, "Ni": 0.028, "Ir1": 0.009}, "spins along a": {"Ti": -0.019, "Mn": 0.029, "Ni": 0.022, "Ir1": 0.021}}}, "structure": {"cell": {"a": 4.011, "c": 6.924}, "sites": [["Ti", "2g", 0, 0.5, 0.2606], ["Mn", "1a", 0, 0, 0], ["Ni", "1c", 0.5, 0.5, 0.5], ["Ir", "1b", 0.5, 0.5, 0], ["Ir", "1d", 0, 0, 0.5], ["Ga", "2g", 0, 0.5, 0.7435]], "relaxed_in": "r²SCAN", "starting_structure": "a calculated one from the Open Quantum Materials Database"}, "ground_state": {"method": "r²SCAN", "program": "dft", "energy_above_hull_meV_per_atom": 44, "magnetic_order": "ferrimagnetic"}, "notes_on_the_results": {"notes": ["Spin–orbit coupling is added to the collinear state by second variation. In r²SCAN the spin moments within atomic spheres are Ti −0.18, Mn 3.46, Ni −0.57, Ir1 0.15, Ga −0.03 μB. The magnetic atoms are taken to be those of Mn and Ni.", "The easy axis is c. Spins at right angles to it, along a, cost 0.276 meV per magnetic atom more, so K = 0.79 MJ/m³, to within about 0.05 from the k-points and how they are summed.", "In meV per magnetic atom, the energy along a less that along c is made of +0.282 from spin–orbit coupling in second variation with smearing, +0.017 from removing the smearing and −0.022 from the dipolar fields between the atoms (without a sample's shape). Half the change in each element's spin–orbit energy is Ti −0.013, Mn +0.159, Ni +0.054, Ir +0.009, Ga +0.012. That splits what two elements cause together equally between them, and would add up to the first part if second order were exact.", "Orbital moments are means over a site's atoms, projected on orthogonalised (Löwdin) atomic orbitals, in second variation, and positive where parallel to the atom's spin.", "The dipolar part is summed over the spin density of the run without spin–orbit coupling. It leaves out each atom's field on itself, taking an atom to be all the points that lie nearest to it.", "In its projected form, r²SCAN sees the spin density only along the direction that is being tested, so a tilt of the spins away from that direction has no exchange field.", "The finest k-mesh has 11,664 points. The directions' energies are summed on it by tetrahedra, which have no smearing but converge more slowly with the k-mesh. The density, the spin and orbital moments and the elements' shares have a Gaussian smearing of 0.1 eV. The PAW data and the cutoff, of 627 eV, are the defaults of the DFT code.", "The remaining notes are on the crystal's structure and ground state.", "The crystal's relaxation moved far from the starting structure."]}, "run_times": {"this_property": ["r²SCAN single point (8 atoms, 432 k-points, spin-polarised): 41 s on 4 vCPUs (Intel Xeon).", "NumPy and SciPy, dipolar sum over the spin density: 5 s on 4 vCPUs (Intel Xeon).", "r²SCAN single point with force-theorem magnetic anisotropy, continued from the converged state, 2 runs (8 atoms, 432 k-points, spin-polarised): 5.2 min (3,456-point k-mesh for the non-self-consistent bands) and 13 min (11,664-point k-mesh for the non-self-consistent bands) on 4 vCPUs (Intel Xeon).", "Together these used 75 vCPU-minutes."]}}